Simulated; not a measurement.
{"formula": "Sm2Sn2O7", "space_group": "Fd-3m", "property": "Bader charges", "method": {"name": "r²SCAN, with Bader's analysis of the density", "program": "our DFT code", "known_error": "In our tests on ten compounds of lanthanides with 4f in the core, our DFT code's charge on the lanthanide was 0.03 to 0.08 e higher than VASP's, and no other element's differed by more."}, "notes": ["Sites are numbered by element in the order of the structure's list, and are given only where an element's atoms differ by 0.05 e or more.", "A Bader charge is not an oxidation state: in a salt it's usually smaller, and in an alloy it also counts how the atoms share the space.", "Our own script averages the atoms' charges, and gives any maximum of the density on a bond between two like atoms of a non-metal or metalloid to those atoms.", "The values leave out spin–orbit coupling.", "The remaining notes are on the crystal's structure and ground state.", "Sm is calculated as trivalent, with its 4f electrons held in the core, so their moment and levels are left out. Its PAW file is pslibrary's, regenerated with an added f projector that was set by agreement with VASP.", "Sm's empty 4f level may really lie below the conduction band, and narrow the gap.", "The gap in r²SCAN is usually too narrow, unless a real 4f level lies inside it.", "The ground state's values with spin–orbit coupling are our DFT code's without it, plus the changes that VASP finds in r²SCAN, since our DFT code can't add it with our PAW files that hold 4f electrons in the core."], "structure": {"origin_choice": 2, "cell": {"a": 10.526}, "sites": [["Sm", "16c", 0, 0, 0], ["Sn", "16d", 0.5, 0.5, 0.5], ["O", "8a", 0.125, 0.125, 0.125], ["O", "48f", 0.4154, 0.125, 0.125]], "relaxed_in": "r²SCAN", "starting_structure": "a calculated one from the Materials Project"}, "values": {"mean_charges_e": {"Sm": 2.23, "Sn": 2.58, "O": -1.37}, "charges_of_unlike_sites_e": {"O1": -1.42, "O2": -1.37}, "mean_basin_volumes_Å3": {"Sm": 15.2, "Sn": 10.1, "O": 13.6}}, "ground_state": {"method": "r²SCAN", "program": "our DFT code", "energy_above_hull_meV_per_atom": 0, "magnetic_order_without_4f_moments": "none"}, "run_times": {"this_property": ["Our DFT code, r²SCAN single point with Bader charges (22 atoms, 5×5×5 k-mesh): 30 s on 4 vCPUs (AMD EPYC)."]}}